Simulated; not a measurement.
{"formula": "Gd3WO6(BO3)", "space_group": "P6_3", "property": "Mössbauer parameters", "of": {"nucleus": "155Gd"}, "method": {"name": "r²SCAN", "program": "dft", "known_error": "In our tests its isomer shifts missed 17 measured ones by 0.02 mm/s on average, of a range of 0.7."}, "notes": ["The parameters are for atoms at rest. Velocities are for the γ ray of 86.5 keV. The coupling is eQVzz, for the ground level's tabulated quadrupole moment Q of +1270 mb (Stone, IAEA, INDC(NDS)-0833, 2021).", "The isomer shift is against a source in SmPd₃, from the density at the nucleus by a straight line that is fitted to the measured shifts of 17 sites. Thirteen of those sites are in closely related silicides, and none is in an oxide. In our tests on three metals, Vzz was 0.4 to 1.6 times the measured one.", "Spin–orbit coupling is left out, which can move the gradients at and beside Gd and W. In our tests it moved some heavy elements' by next to nothing, and Bi's in Bi₂Se₃ by over half.", "The gradients are those of the magnetic state, whose order, uneven filling of the orbitals or slight distortion can give a site a gradient or an asymmetry that the structure's symmetry forbids.", "The remaining notes are on the crystal's structure and ground state.", "In a wide-gap oxide of Ti, V, Nb, Ta, Mo or W, the gap in r²SCAN is typically 0 to 15% below the measured edge of absorption, by our tests.", "r²SCAN can choose the wrong magnetic order, or give one to a crystal that really has none."], "caution": "The crystal's structure or ground state is in some doubt; see the notes after the results.", "structure": {"cell": {"a": 8.555, "c": 5.414}, "sites": [["Gd", "6c", 0.083, 0.3583, 0], ["W", "2b", "1/3", "2/3", 0.4585], ["B", "2a", 0, 0, 0.3376], ["O", "6c", 0.0507, 0.1793, 0.3465], ["O", "6c", 0.1353, 0.619, 0.2282], ["O", "6c", 0.1988, 0.7312, 0.6648]], "relaxed_in": "r²SCAN", "starting_structure": "a calculated one from the Materials Project"}, "values": {"sites": {"Gd": {"isomer_shift_mm_per_s": 0.58, "quadrupole_coupling_mm_per_s": -6.7, "Vzz_1e21_V_per_m2": -15.2, "asymmetry": 0.31, "Vzz_axis": "towards a neighbouring O"}}}, "ground_state": {"method": "r²SCAN", "program": "dft", "energy_above_hull_meV_per_atom": 0, "magnetic_order": "ferrimagnetic", "kind_of_order_is_decided_in_this_method": false}, "notes_on_the_results": {"notes": ["No hyperfine field is given, since in our tests at Eu and Gd its contact part was 3 to 8 times the whole measured field.", "The remaining notes are on the crystal's structure and ground state.", "The magnetic order is undecided, since the lowest states are too close to rank with confidence.", "The gap depends on the order: in r²SCAN and on the same k-points, another state, with opposed spins and no net moment, has a gap that is 0.07 eV wider."]}, "run_times": {"this_property": ["r²SCAN single point with electric field gradients (28 atoms, 252 k-points, spin-polarised): 3.6 min on 16 vCPUs (AMD EPYC)."]}}